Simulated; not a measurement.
{"material": "Al(111) on B-ended ScB₂(11−21) (aluminium diboride structure)", "family": "metal films on borides", "design": {"metal": "Al(111)", "substrate": "ScB2(11-21):B"}, "interface": "Al(111) on B-ended ScB₂(11−21) (aluminium diboride structure)", "metal_structure": "fcc", "model": "A clean film on a clean face, at 0 K. It is strained to a common cell with at least six of its atoms to a layer, and never to a smaller one or a multiple of that, even where the two lattices match, so it usually meets the face at many different sites. The work of adhesion is the work to part them, or twice the metal's surface energy if that is less. The contact angle follows from it by the Young–Dupré equation.", "method": "r²SCAN+rVV10 with PAW at 450 eV, in the DFT code. The learned potential PET-MAD searched for the face's reconstruction and the film's placing, and DFT relaxed the lowest that it found, with the ceramic's lower half held and the film's outer layers rigid. There is no dipole correction. Each material's crystal and surface energy, and an insulator's band edges, were calculated once beforehand, and aren't among this design's timed runs.", "check_against_measurements": {"summary": "The work of adhesion was compared with published wetting, mostly read at second hand (Samsonov 1973, Passerone 2006 and 2007, and others). Nearly all is of liquid drops, whose works were divided by 0.78, the median ratio of the liquids' measured tensions to the calculated surface energies. On 18 pairs, changes were 1.21 J/m² off, against 1.36 for predicting none. All 18 were calculated to wet fully, though 13 were measured at over 90°, perhaps on oxidised faces. Each value is then twice the metal's surface energy, whatever the substrate. With one disputed pair, Cu on TiB₂, the method is no better than predicting no change. The height is unchecked. Those pairs are all on TiB₂, ZrB₂ and HfB₂, so the other borides are unchecked, as are films of Sb, Bi and compounds.", "properties": {"work of adhesion": {"bar": "missed, with an error in a change of 1.21 J/m² where at most 0.45 was allowed, and 55% of signs right where 80% were needed", "least_change_taken_as_resolved": "1.3 J/m²"}}}, "warnings": ["This face's ending names its highest atoms, or an ionic crystal's highest cation, which needn't make up its whole outer plane."], "caution": "Some of these results are doubtful; see the notes after them.", "work_of_adhesion_J_per_m2": 2.06, "work_to_part_J_per_m2": 2.87, "work_to_part_before_sides_relax_J_per_m2": 4.36, "work_to_part_by_PET_MAD_J_per_m2": 2.83, "contact_angle_degrees": 0, "metal_surface_energy_J_per_m2": 1.03, "ceramic_surface_energy_mean_of_both_faces_J_per_m2": 3.21, "first_layer_above_highest_ceramic_atom_angstrom": 1.54, "first_layer_to_nearest_ceramic_atom": {"Al–B": {"least_angstrom": 2.17, "mean_angstrom": 2.26}, "Al–Sc": {"least_angstrom": 2.81, "mean_angstrom": 2.92}}, "in_the_top_angstrom_of_a_cell_of_the_bare_face": "2 B and 1 Sc", "area_angstrom2": 83.8, "film_principal_strains": [0.0512, -0.0362], "angle_as_laid_between_film_shortest_in_plane_bond_and_face_shortest_repeat_degrees": 7.3, "k_mesh": [5, 2, 1], "crystals": ["ScB₂ is indexed in P6/mmm, with a = 3.139 Å, c = 3.518 Å, as DFT relaxed it. It started from the Crystallography Open Database's entry 1510831, which PET-MAD relaxed first."], "structure_relaxed_by_PET_MAD": {"cell_angstrom": [[3.136, 4.443, 0.0], [-12.589, 8.885, 0.0], [0.0, 0.0, 27.553]], "elements": ["B", "B", "B", "B", "B", "B", "B", "B", "Sc", "Sc", "Sc", "Sc", "B", "B", "B", "B", "B", "B", "B", "B", "Sc", "Sc", "Sc", "Sc", "B", "B", "B", "B", "B", "B", "B", "B", "Sc", "Sc", "Sc", "Sc", "B", "B", "B", "B", "B", "B", "B", "B", "Sc", "Sc", "Sc", "Sc", "B", "B", "B", "B", "B", "B", "B", "B", "Sc", "Sc", "Sc", "Sc", "B", "B", "B", "B", "B", "B", "B", "B", "Sc", "Sc", "Sc", "Sc", "Al", "Al", "Al", "Al", "Al", "Al", "Al", "Al", "Al", "Al", "Al", "Al", "Al", "Al", "Al", "Al", "Al", "Al", "Al", "Al", "Al", "Al", "Al", "Al", "Al", "Al", "Al", "Al", "Al", "Al", "Al", "Al", "Al", "Al", "Al", "Al", "Al", "Al", "Al", "Al", "Al", "Al", "Al", "Al", "Al", "Al", "Al", "Al"], "positions_angstrom": [[-2.894, 4.256, 13.249], [-4.312, 8.646, 13.376], [-9.153, 8.732, 13.265], [1.931, 4.167, 13.372], [-1.868, 5.701, 13.267], [-6.439, 5.671, 13.371], [-8.139, 10.184, 13.245], [-0.158, 1.166, 13.373], [-2.089, 8.126, 12.588], [-6.798, 8.176, 12.708], [-8.375, 12.573, 12.591], [-0.549, 3.669, 12.709], [-0.8, 6.099, 11.923], [-5.5, 6.12, 11.926], [-7.083, 10.568, 11.917], [0.778, 1.648, 11.928], [-2.9, 3.135, 11.92], [-4.451, 7.601, 11.929], [-9.17, 7.595, 11.923], [1.822, 3.131, 11.927], [1.556, 5.542, 11.277], [-3.146, 5.545, 11.177], [-4.721, 10.009, 11.276], [-9.436, 9.993, 11.176], [-1.834, 3.5, 10.504], [-3.416, 7.969, 10.487], [-8.119, 7.957, 10.509], [-9.717, 12.402, 10.486], [-0.788, 4.983, 10.51], [-5.511, 5.001, 10.486], [-7.072, 9.439, 10.504], [-11.812, 9.432, 10.488], [-4.197, 2.959, 9.766], [-5.779, 7.414, 9.781], [-10.486, 7.407, 9.766], [0.51, 2.964, 9.781], [0.244, 5.374, 9.064], [-4.471, 5.374, 9.064], [-6.051, 9.817, 9.064], [-10.766, 9.817, 9.064], [-1.846, 2.413, 9.064], [-3.426, 6.855, 9.064], [-8.141, 6.855, 9.064], [-9.72, 11.298, 9.064], [-0.516, 0.364, 8.363], [-2.096, 4.807, 8.363], [-6.81, 4.807, 8.363], [-8.39, 9.25, 8.363], [-2.374, 7.225, 7.606], [-7.089, 7.225, 7.606], [-8.668, 11.668, 7.606], [-0.794, 2.782, 7.606], [-4.467, 4.26, 7.607], [-6.047, 8.702, 7.607], [-10.762, 8.702, 7.607], [0.248, 4.26, 7.607], [-3.152, 2.225, 6.86], [-4.732, 6.668, 6.86], [-9.447, 6.668, 6.86], [1.563, 2.225, 6.86], [1.367, 4.654, 6.289], [-3.348, 4.654, 6.289], [-4.927, 9.096, 6.289], [-9.642, 9.096, 6.289], [-0.79, 1.596, 6.289], [-2.37, 6.038, 6.289], [-7.085, 6.038, 6.289], [-8.664, 10.481, 6.289], [-5.724, 4.04, 5.5], [-7.304, 8.483, 5.5], [-12.018, 8.483, 5.5], [-1.009, 4.04, 5.5], [-4.121, 6.26, 13.763], [-2.715, 8.846, 15.219], [-5.453, 9.162, 15.192], [-8.233, 9.315, 15.243], [-3.813, 11.317, 15.242], [-6.824, 11.634, 14.782], [-9.26, 12.922, 15.219], [-11.955, 13.117, 15.244], [-7.3, 15.112, 13.763], [-10.479, 15.393, 15.193], [-0.671, 6.979, 14.766], [1.047, 9.078, 15.244], [-2.621, 6.066, 17.432], [-0.96, 8.214, 17.303], [-4.005, 8.501, 17.503], [-6.821, 8.794, 17.522], [-2.335, 10.674, 17.429], [-5.355, 11.099, 17.432], [-8.11, 11.444, 17.311], [-10.883, 11.919, 17.423], [-6.642, 13.726, 17.42], [-9.398, 14.224, 17.507], [-12.299, 14.625, 17.431], [-10.62, 16.778, 17.526], [-1.246, 5.011, 19.75], [0.322, 7.232, 19.75], [-2.56, 7.602, 19.75], [-5.442, 7.972, 19.75], [-0.992, 9.824, 19.75], [-3.874, 10.194, 19.75], [-6.756, 10.564, 19.75], [-9.638, 10.934, 19.75], [-5.188, 12.785, 19.75], [-8.07, 13.155, 19.75], [-10.952, 13.526, 19.75], [-9.384, 15.747, 19.75], [-4.043, 6.985, 22.053], [-2.475, 9.206, 22.053], [-5.357, 9.577, 22.053], [-8.239, 9.947, 22.053], [-3.79, 11.798, 22.053], [-6.672, 12.168, 22.053], [-9.554, 12.538, 22.053], [-12.436, 12.909, 22.053], [-7.986, 14.76, 22.053], [-10.868, 15.13, 22.053], [-1.161, 6.615, 22.053], [0.407, 8.836, 22.053]]}, "structure_relaxed_by_DFT": {"cell_angstrom": [[3.136, 4.443, 0.0], [-12.589, 8.885, 0.0], [0.0, 0.0, 27.553]], "elements": ["B", "B", "B", "B", "B", "B", "B", "B", "Sc", "Sc", "Sc", "Sc", "B", "B", "B", "B", "B", "B", "B", "B", "Sc", "Sc", "Sc", "Sc", "B", "B", "B", "B", "B", "B", "B", "B", "Sc", "Sc", "Sc", "Sc", "B", "B", "B", "B", "B", "B", "B", "B", "Sc", "Sc", "Sc", "Sc", "B", "B", "B", "B", "B", "B", "B", "B", "Sc", "Sc", "Sc", "Sc", "B", "B", "B", "B", "B", "B", "B", "B", "Sc", "Sc", "Sc", "Sc", "Al", "Al", "Al", "Al", "Al", "Al", "Al", "Al", "Al", "Al", "Al", "Al", "Al", "Al", "Al", "Al", "Al", "Al", "Al", "Al", "Al", "Al", "Al", "Al", "Al", "Al", "Al", "Al", "Al", "Al", "Al", "Al", "Al", "Al", "Al", "Al", "Al", "Al", "Al", "Al", "Al", "Al", "Al", "Al", "Al", "Al", "Al", "Al"], "positions_angstrom": [[-2.92, 4.258, 13.228], [-4.338, 8.64, 13.359], [-9.186, 8.74, 13.256], [1.9, 4.167, 13.356], [-1.883, 5.727, 13.256], [-6.446, 5.7, 13.36], [-8.151, 10.209, 13.228], [-0.162, 1.192, 13.356], [-2.1, 8.136, 12.586], [-6.82, 8.186, 12.704], [-8.393, 12.58, 12.586], [-0.568, 3.683, 12.702], [-0.811, 6.114, 11.892], [-5.501, 6.124, 11.902], [-7.097, 10.582, 11.882], [0.78, 1.651, 11.897], [-2.918, 3.142, 11.882], [-4.454, 7.598, 11.899], [-9.192, 7.6, 11.892], [1.817, 3.132, 11.9], [1.562, 5.54, 11.272], [-3.14, 5.544, 11.162], [-4.72, 10.0, 11.273], [-9.434, 9.986, 11.161], [-1.837, 3.503, 10.493], [-3.417, 7.966, 10.483], [-8.12, 7.956, 10.497], [-9.721, 12.4, 10.483], [-0.787, 4.986, 10.496], [-5.51, 5.006, 10.484], [-7.075, 9.442, 10.494], [-11.809, 9.437, 10.482], [-4.2, 2.959, 9.761], [-5.782, 7.416, 9.774], [-10.489, 7.408, 9.761], [0.505, 2.964, 9.773], [0.244, 5.374, 9.064], [-4.471, 5.374, 9.064], [-6.051, 9.817, 9.064], [-10.766, 9.817, 9.064], [-1.846, 2.413, 9.064], [-3.426, 6.855, 9.064], [-8.141, 6.855, 9.064], [-9.72, 11.298, 9.064], [-0.516, 0.364, 8.363], [-2.096, 4.807, 8.363], [-6.81, 4.807, 8.363], [-8.39, 9.25, 8.363], [-2.374, 7.225, 7.606], [-7.089, 7.225, 7.606], [-8.668, 11.668, 7.606], [-0.794, 2.782, 7.606], [-4.467, 4.26, 7.607], [-6.047, 8.702, 7.607], [-10.762, 8.702, 7.607], [0.248, 4.26, 7.607], [-3.152, 2.225, 6.86], [-4.732, 6.668, 6.86], [-9.447, 6.668, 6.86], [1.563, 2.225, 6.86], [1.367, 4.654, 6.289], [-3.348, 4.654, 6.289], [-4.927, 9.096, 6.289], [-9.642, 9.096, 6.289], [-0.79, 1.596, 6.289], [-2.37, 6.038, 6.289], [-7.085, 6.038, 6.289], [-8.664, 10.481, 6.289], [-5.724, 4.04, 5.5], [-7.304, 8.483, 5.5], [-12.018, 8.483, 5.5], [-1.009, 4.04, 5.5], [-4.142, 6.281, 13.738], [-2.704, 8.876, 15.225], [-5.463, 9.155, 15.187], [-8.224, 9.356, 15.226], [-3.879, 11.326, 15.226], [-6.802, 11.646, 14.793], [-9.301, 12.884, 15.225], [-11.997, 13.197, 15.219], [-7.332, 15.126, 13.736], [-10.463, 15.406, 15.188], [-0.676, 6.94, 14.782], [0.991, 9.048, 15.225], [-2.666, 6.086, 17.376], [-0.988, 8.224, 17.33], [-4.025, 8.548, 17.494], [-6.846, 8.826, 17.528], [-2.355, 10.722, 17.402], [-5.38, 11.124, 17.423], [-8.126, 11.469, 17.337], [-10.938, 11.924, 17.389], [-6.675, 13.765, 17.371], [-9.448, 14.226, 17.496], [-12.326, 14.645, 17.429], [-10.654, 16.798, 17.53], [-1.25, 5.018, 19.754], [0.318, 7.24, 19.754], [-2.564, 7.61, 19.754], [-5.446, 7.98, 19.754], [-0.996, 9.831, 19.754], [-3.878, 10.201, 19.754], [-6.76, 10.571, 19.754], [-9.642, 10.942, 19.754], [-5.193, 12.793, 19.754], [-8.075, 13.163, 19.754], [-10.957, 13.533, 19.754], [-9.389, 15.754, 19.754], [-4.047, 6.993, 22.057], [-2.48, 9.214, 22.057], [-5.362, 9.584, 22.057], [-8.244, 9.954, 22.057], [-3.794, 11.805, 22.057], [-6.676, 12.176, 22.057], [-9.558, 12.546, 22.057], [-12.44, 12.916, 22.057], [-7.99, 14.767, 22.057], [-10.872, 15.137, 22.057], [-1.165, 6.622, 22.057], [0.402, 8.844, 22.057]]}, "work_of_adhesion_is_capped": "The calculated work to part is larger than the metal's own work of cohesion, so the work of adhesion is the latter. The work to part is the interface's, and a margin of under about 0.1 J/m² doesn't settle which would break first.", "notes_on_the_results": {"known_limit": "Some atoms of the film's first layer have been pulled away from its other layers, to over 1.3 times their distance as laid. Parting the film just behind that layer wasn't calculated.", "warnings": ["The first layer's atoms have moved sideways against one another by 0.5 Å in rms, so that layer has turned or rearranged under the rest of the film, and the results are for that structure. In PET-MAD this placing takes 2.83 J/m² to part, against a median of 2.78 for all 16.", "The ceramic's highest atom, from which the height is taken, is one B that stands 0.27 Å higher than the top of the bare face. It needn't have risen alone.", "In every placing that PET-MAD tried, some atom left its layer, so this interface is not abrupt."]}, "run_times": ["search of a film's placings with PET-MAD (120 atoms): 88 s on 16 vCPUs (AMD EPYC).", "r²SCAN+rVV10 relaxation of a slab, 5 runs (48 to 120 atoms): 28 to 303 s each on 16 vCPUs (AMD EPYC)."]}